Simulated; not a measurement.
{"series": "O K edges: added H atoms in amorphous In–Ga–Zn oxide (In:Ga:Zn = 1:1:2)", "what_changes": "the site", "about": "These values are gathered from the members' own records, and the series may have further members that aren't given here. A pair of members is compared in the methods that have both. The methods disagree on it if two put it in opposite orders, each by more than any stated margin, and it's otherwise too close to tell if one is within that margin. Signs are counted likewise. A percentage is null where the mean size is within the margin. Agreement between methods doesn't show that they're right.", "quantities": [{"quantity": "the edge of a hydroxyl's O at charge +1, in eV", "methods_and_checks": ["Plane-wave PAW DFT in VASP 6.6.1, with the potentials In_d, Ga_d_GW, Zn, O and H, at 450 eV, in a periodic amorphous cell of about 72 metal atoms, made self-consistent at the one k-point (¼, ¼, ¼). Each run begins with a rough one in PBEsol, which in a charged cell gives a BRMIX warning, as it starts from neutral atoms. Every run is a single point at a structure that r²SCAN relaxed in our DFT code, in a cell that a learned potential had quenched. A defect's structure is a minimum from a search about one site. It needn't be the lowest there, nor its charge the stable one. The cell has one defect for about 100 O, and a uniform background cancels any charge. Its O are matched to the perfect film's by the least movement, which also names any vacant site, and a distance from the defect is from the nearest of that site and its H. The O K edge is the absorption of X-rays by one O's 1s electron, in the dipole approximation, as the mean of three polarisations. The cell is made self-consistent, without spin, with a whole 1s electron or half of one taken from that O and from the cell, in the meta-GGA r²SCAN or LAK. With that density held, the empty levels are found at four special k-points. A line's energy is its level, plus the cost in total energy of the whole hole in the same functional, plus one constant for each method, which puts crystalline ZnO's highest peak at 537.6 eV, the median of seven published spectra, which span 1.1 eV. Lines are Gaussians, 1 eV wide at half height, and there are no vibrations or excitations of a second electron. Everything is for 528 to 548 eV. The edge is where the cross-section first reaches 0.25 Mb, the mean energy is weighted by it, and a peak is a maximum that stands out by 3% of the highest. An initial-state shift is the depth of r²SCAN's 1s level with no hole, less the mean in the perfect cell. For that, the levels of the half of the atoms that lie furthest from the defect are aligned with the perfect cell's. The O is the hydroxyl's, or at a vacancy the one within 4 Å whose level the vacancy changes most, up or down. It's compared with the O at the same site of the perfect film. A film's spectrum would be the mean over all its O. The initial-state shifts aren't corrected for the charged defect's periodic images or background. In, Ga and Zn count as bonded to O within 2.65, 2.35 and 2.5 Å, and to H within 2.45, 2.2 and 2.25, and H to O within 1.3. At three sites in r²SCAN with a whole hole, a 3×3×3 mesh in place of the four k-points changed the cross-section by 1% on average, and moved the edge and peaks by at most 0.1 eV, though a faint peak can come or go. No larger cell was tried, and no second code has repeated a spectrum. Six measured peaks of crystalline β-Ga₂O₃, In₂O₃ and Mg(OH)₂ were compared with our nearest ones. On the scale that we had fixed beforehand, from the highest peaks of ZnO and MgO, r²SCAN's with a whole hole were 1.0 eV off on average, or 30% of the peaks' spacing, which misses our bar of 15%. That matched different peaks of MgO, so after seeing the spectra we set the scale here on ZnO alone. On it the miss is 0.5 eV (15%) with a whole hole in either functional, which is no fresh test. Half a hole does as well on the oxides, but gives no separate first peak in the hydroxide. The heights weren't checked, and we found no measured spectrum of a film like these or of a defect."], "members": [{"r²SCAN, whole hole": 533.08, "r²SCAN, half a hole": 533.02, "LAK, whole hole": 533.15}, {"member": "cell 1, site 132, O 127 (GaZn)", "note": "Its form lies over another that a wider search found at its site.", "r²SCAN, whole hole": 533.74, "r²SCAN, half a hole": 534.08, "LAK, whole hole": 533.76}, {"member": "cell 1, site 132, from a later search, O 74 (InZn2)", "note": "Its form leaves a lasting rearrangement of the film.", "r²SCAN, whole hole": 533.26, "r²SCAN, half a hole": 533.2, "LAK, whole hole": 533.3}, {"member": "cell 1, site 73, O 160 (InZn)", "r²SCAN, whole hole": 532.88, "r²SCAN, half a hole": 532.9, "LAK, whole hole": 532.93}, {"member": "cell 1, site 81, O 77 (InZn2)", "note": "Its form lies over another that a wider search found at its site.", "r²SCAN, whole hole": 533.91, "r²SCAN, half a hole": 534.01, "LAK, whole hole": 533.93}, {"member": "cell 2, site 103, O 82 (GaZn)", "note": "Its form leaves a lasting rearrangement of the film.", "r²SCAN, whole hole": 533.67, "r²SCAN, half a hole": 533.89, "LAK, whole hole": 533.72}, {"member": "cell 2, site 115, O 90 (In2Zn)", "r²SCAN, whole hole": 533.12, "r²SCAN, half a hole": 533.04, "LAK, whole hole": 533.16}, {"member": "cell 2, site 126, O 138 (In2Zn)", "r²SCAN, whole hole": 533.48, "r²SCAN, half a hole": 533.65, "LAK, whole hole": 533.41}, {"member": "cell 2, site 153, O 123 (In2Zn)", "r²SCAN, whole hole": 533.2, "r²SCAN, half a hole": 533.34, "LAK, whole hole": 533.19}, {"member": "cell 3, site 109, O 111 (InZn2)", "r²SCAN, whole hole": 533.97, "r²SCAN, half a hole": 533.97, "LAK, whole hole": 534.02}, {"member": "cell 3, site 120, O 76 (Zn3)", "r²SCAN, whole hole": 533.87, "r²SCAN, half a hole": 533.91, "LAK, whole hole": 533.86}, {"r²SCAN, whole hole": 533.56, "r²SCAN, half a hole": 534.05, "LAK, whole hole": 533.41}, {"member": "cell 3, site 87, O 142 (InGaZn)", "r²SCAN, whole hole": 534.38, "r²SCAN, half a hole": 534.5, "LAK, whole hole": 534.36}, {"note": "Its form leaves a lasting rearrangement of the film."}, {"member": "cell 4, site 136, O 152 (GaZn2)", "r²SCAN, whole hole": 534.18, "r²SCAN, half a hole": 534.3, "LAK, whole hole": 534.29}, {"member": "cell 4, site 83, O 88 (GaZn)", "r²SCAN, whole hole": 533.81, "r²SCAN, half a hole": 534.55, "LAK, whole hole": 533.58}, {"member": "cell 4, site 85, O 97 (InZn2)", "r²SCAN, whole hole": 533.17, "r²SCAN, half a hole": 533.6, "LAK, whole hole": 532.78}, {"member": "cell 5, site 118, O 118 (InGa)", "r²SCAN, whole hole": 533.68, "r²SCAN, half a hole": 533.82, "LAK, whole hole": 533.67}, {"member": "cell 5, site 159, O 147 (InZn2)", "r²SCAN, whole hole": 533.31, "r²SCAN, half a hole": 533.1, "LAK, whole hole": 533.37}, {"member": "cell 5, site 79, O 131 (InZn2)", "r²SCAN, whole hole": 533.85, "r²SCAN, half a hole": 533.89, "LAK, whole hole": 533.84}, {"member": "cell 5, site 81, O 160 (InZn2)", "r²SCAN, whole hole": 532.99, "r²SCAN, half a hole": 533.46, "LAK, whole hole": 532.64}, {"member": "cell 6, site 116, O 106 (In2Zn)", "note": "Its form lies over another that a wider search found at its site.", "r²SCAN, whole hole": 533.34, "r²SCAN, half a hole": 533.3, "LAK, whole hole": 533.41}, {"member": "cell 6, site 116, from a later search, O 106 (In2Zn)", "note": "Its form leaves a lasting rearrangement of the film.", "r²SCAN, whole hole": 533.25, "r²SCAN, half a hole": 533.2, "LAK, whole hole": 533.32}, {"member": "cell 6, site 120, O 76 (InZn2)", "r²SCAN, whole hole": 533.67, "r²SCAN, half a hole": 533.73, "LAK, whole hole": 533.71}, {"member": "cell 6, site 122, O 103 (Zn3)", "note": "Its form leaves a lasting rearrangement of the film.", "r²SCAN, whole hole": 533.14, "r²SCAN, half a hole": 533.87, "LAK, whole hole": 532.86}, {"member": "cell 6, site 156, O 140 (GaZn)", "r²SCAN, whole hole": 534.06, "r²SCAN, half a hole": 534.34, "LAK, whole hole": 534.1}, {"member": "cell 7, site 108, O 144 (In2)", "r²SCAN, whole hole": 532.89, "r²SCAN, half a hole": 533.07, "LAK, whole hole": 532.87}, {"member": "cell 7, site 125, O 120 (InGaZn)", "r²SCAN, whole hole": 533.37, "r²SCAN, half a hole": 533.24, "LAK, whole hole": 533.38}, {"member": "cell 7, site 139, O 98 (InGaZn)", "r²SCAN, whole hole": 534.28, "r²SCAN, half a hole": 534.4, "LAK, whole hole": 534.25}, {"member": "cell 7, site 89, O 109 (Zn3)", "r²SCAN, whole hole": 533.28, "r²SCAN, half a hole": 533.41, "LAK, whole hole": 533.18}, {"member": "cell 8, site 121, O 77 (InGa)", "note": "Its form leaves a lasting rearrangement of the film.", "r²SCAN, whole hole": 533.24, "r²SCAN, half a hole": 533.14, "LAK, whole hole": 533.33}, {"member": "cell 8, site 130, O 99 (In2Zn)", "r²SCAN, whole hole": 533.15, "r²SCAN, half a hole": 533.44, "LAK, whole hole": 533.02}, {"member": "cell 8, site 133, O 82 (InZn2)", "note": "Its form leaves a lasting rearrangement of the film.", "r²SCAN, whole hole": 533.76, "r²SCAN, half a hole": 533.85, "LAK, whole hole": 533.74}, {"member": "cell 8, site 79, O 96 (InGa)", "r²SCAN, whole hole": 532.66, "r²SCAN, half a hole": 532.51, "LAK, whole hole": 532.83}]}, {"quantity": "the mean energy of a hydroxyl's O at charge +1, in eV", "methods_and_checks": ["Plane-wave PAW DFT in VASP 6.6.1, with the potentials In_d, Ga_d_GW, Zn, O and H, at 450 eV, in a periodic amorphous cell of about 72 metal atoms, made self-consistent at the one k-point (¼, ¼, ¼). Each run begins with a rough one in PBEsol, which in a charged cell gives a BRMIX warning, as it starts from neutral atoms. Every run is a single point at a structure that r²SCAN relaxed in our DFT code, in a cell that a learned potential had quenched. A defect's structure is a minimum from a search about one site. It needn't be the lowest there, nor its charge the stable one. The cell has one defect for about 100 O, and a uniform background cancels any charge. Its O are matched to the perfect film's by the least movement, which also names any vacant site, and a distance from the defect is from the nearest of that site and its H. The O K edge is the absorption of X-rays by one O's 1s electron, in the dipole approximation, as the mean of three polarisations. The cell is made self-consistent, without spin, with a whole 1s electron or half of one taken from that O and from the cell, in the meta-GGA r²SCAN or LAK. With that density held, the empty levels are found at four special k-points. A line's energy is its level, plus the cost in total energy of the whole hole in the same functional, plus one constant for each method, which puts crystalline ZnO's highest peak at 537.6 eV, the median of seven published spectra, which span 1.1 eV. Lines are Gaussians, 1 eV wide at half height, and there are no vibrations or excitations of a second electron. Everything is for 528 to 548 eV. The edge is where the cross-section first reaches 0.25 Mb, the mean energy is weighted by it, and a peak is a maximum that stands out by 3% of the highest. An initial-state shift is the depth of r²SCAN's 1s level with no hole, less the mean in the perfect cell. For that, the levels of the half of the atoms that lie furthest from the defect are aligned with the perfect cell's. The O is the hydroxyl's, or at a vacancy the one within 4 Å whose level the vacancy changes most, up or down. It's compared with the O at the same site of the perfect film. A film's spectrum would be the mean over all its O. The initial-state shifts aren't corrected for the charged defect's periodic images or background. In, Ga and Zn count as bonded to O within 2.65, 2.35 and 2.5 Å, and to H within 2.45, 2.2 and 2.25, and H to O within 1.3. At three sites in r²SCAN with a whole hole, a 3×3×3 mesh in place of the four k-points changed the cross-section by 1% on average, and moved the edge and peaks by at most 0.1 eV, though a faint peak can come or go. No larger cell was tried, and no second code has repeated a spectrum. Six measured peaks of crystalline β-Ga₂O₃, In₂O₃ and Mg(OH)₂ were compared with our nearest ones. On the scale that we had fixed beforehand, from the highest peaks of ZnO and MgO, r²SCAN's with a whole hole were 1.0 eV off on average, or 30% of the peaks' spacing, which misses our bar of 15%. That matched different peaks of MgO, so after seeing the spectra we set the scale here on ZnO alone. On it the miss is 0.5 eV (15%) with a whole hole in either functional, which is no fresh test. Half a hole does as well on the oxides, but gives no separate first peak in the hydroxide. The heights weren't checked, and we found no measured spectrum of a film like these or of a defect."], "members": [{"r²SCAN, whole hole": 539.35, "r²SCAN, half a hole": 540.06, "LAK, whole hole": 539.35}, {"member": "cell 1, site 132, O 127 (GaZn)", "note": "Its form lies over another that a wider search found at its site.", "r²SCAN, whole hole": 539.27, "r²SCAN, half a hole": 540.09, "LAK, whole hole": 539.25}, {"member": "cell 1, site 132, from a later search, O 74 (InZn2)", "note": "Its form leaves a lasting rearrangement of the film.", "r²SCAN, whole hole": 539.71, "r²SCAN, half a hole": 540.37, "LAK, whole hole": 539.71}, {"member": "cell 1, site 73, O 160 (InZn)", "r²SCAN, whole hole": 539.4, "r²SCAN, half a hole": 540.06, "LAK, whole hole": 539.38}, {"member": "cell 1, site 81, O 77 (InZn2)", "note": "Its form lies over another that a wider search found at its site.", "r²SCAN, whole hole": 539.45, "r²SCAN, half a hole": 540.18, "LAK, whole hole": 539.44}, {"member": "cell 2, site 103, O 82 (GaZn)", "note": "Its form leaves a lasting rearrangement of the film.", "r²SCAN, whole hole": 539.68, "r²SCAN, half a hole": 540.41, "LAK, whole hole": 539.67}, {"member": "cell 2, site 115, O 90 (In2Zn)", "r²SCAN, whole hole": 539.11, "r²SCAN, half a hole": 539.63, "LAK, whole hole": 539.12}, {"member": "cell 2, site 126, O 138 (In2Zn)", "r²SCAN, whole hole": 539.2, "r²SCAN, half a hole": 539.85, "LAK, whole hole": 539.12}, {"member": "cell 2, site 153, O 123 (In2Zn)", "r²SCAN, whole hole": 539.04, "r²SCAN, half a hole": 539.71, "LAK, whole hole": 539.02}, {"member": "cell 3, site 109, O 111 (InZn2)", "r²SCAN, whole hole": 539.11, "r²SCAN, half a hole": 539.8}, {"member": "cell 3, site 120, O 76 (Zn3)", "r²SCAN, whole hole": 539.7, "r²SCAN, half a hole": 540.52, "LAK, whole hole": 539.69}, {"r²SCAN, whole hole": 539.19, "r²SCAN, half a hole": 539.9, "LAK, whole hole": 539.13}, {"member": "cell 3, site 87, O 142 (InGaZn)", "r²SCAN, whole hole": 539.5, "r²SCAN, half a hole": 540.32, "LAK, whole hole": 539.51}, {"note": "Its form leaves a lasting rearrangement of the film."}, {"member": "cell 4, site 136, O 152 (GaZn2)", "r²SCAN, whole hole": 539.43, "r²SCAN, half a hole": 540.18, "LAK, whole hole": 539.44}, {"member": "cell 4, site 83, O 88 (GaZn)", "r²SCAN, whole hole": 539.21, "r²SCAN, half a hole": 540.04, "LAK, whole hole": 539.1}, {"member": "cell 4, site 85, O 97 (InZn2)", "r²SCAN, whole hole": 539.29, "r²SCAN, half a hole": 539.98, "LAK, whole hole": 539.21}, {"member": "cell 5, site 118, O 118 (InGa)", "r²SCAN, whole hole": 539.45, "r²SCAN, half a hole": 540.23, "LAK, whole hole": 539.42}, {"member": "cell 5, site 159, O 147 (InZn2)", "r²SCAN, whole hole": 539.52, "r²SCAN, half a hole": 540.21, "LAK, whole hole": 539.5}, {"member": "cell 5, site 79, O 131 (InZn2)", "r²SCAN, whole hole": 539.2, "r²SCAN, half a hole": 539.91, "LAK, whole hole": 539.15}, {"member": "cell 5, site 81, O 160 (InZn2)", "r²SCAN, whole hole": 539.12, "r²SCAN, half a hole": 539.9, "LAK, whole hole": 539.03}, {"member": "cell 6, site 116, O 106 (In2Zn)", "note": "Its form lies over another that a wider search found at its site.", "r²SCAN, whole hole": 539.1, "LAK, whole hole": 539.12}, {"member": "cell 6, site 116, from a later search, O 106 (In2Zn)", "note": "Its form leaves a lasting rearrangement of the film.", "r²SCAN, whole hole": 539.17, "r²SCAN, half a hole": 539.82, "LAK, whole hole": 539.19}, {"member": "cell 6, site 120, O 76 (InZn2)", "r²SCAN, whole hole": 539.62, "r²SCAN, half a hole": 540.28, "LAK, whole hole": 539.64}, {"member": "cell 6, site 122, O 103 (Zn3)", "note": "Its form leaves a lasting rearrangement of the film.", "r²SCAN, whole hole": 539.37, "r²SCAN, half a hole": 540.13, "LAK, whole hole": 539.27}, {"member": "cell 6, site 156, O 140 (GaZn)", "r²SCAN, whole hole": 539.12, "r²SCAN, half a hole": 539.81, "LAK, whole hole": 539.06}, {"member": "cell 7, site 108, O 144 (In2)", "r²SCAN, whole hole": 539.13, "r²SCAN, half a hole": 539.72, "LAK, whole hole": 539.07}, {"member": "cell 7, site 125, O 120 (InGaZn)", "r²SCAN, whole hole": 539.97, "r²SCAN, half a hole": 540.65, "LAK, whole hole": 539.96}, {"member": "cell 7, site 139, O 98 (InGaZn)", "r²SCAN, whole hole": 539.5, "r²SCAN, half a hole": 540.3, "LAK, whole hole": 539.49}, {"member": "cell 7, site 89, O 109 (Zn3)", "r²SCAN, whole hole": 539.55, "r²SCAN, half a hole": 540.2, "LAK, whole hole": 539.52}, {"member": "cell 8, site 121, O 77 (InGa)", "note": "Its form leaves a lasting rearrangement of the film.", "r²SCAN, whole hole": 539.84, "r²SCAN, half a hole": 540.5, "LAK, whole hole": 539.88}, {"member": "cell 8, site 130, O 99 (In2Zn)", "r²SCAN, whole hole": 539.26, "r²SCAN, half a hole": 539.96, "LAK, whole hole": 539.2}, {"member": "cell 8, site 133, O 82 (InZn2)", "note": "Its form leaves a lasting rearrangement of the film.", "r²SCAN, whole hole": 539.67, "r²SCAN, half a hole": 540.27, "LAK, whole hole": 539.62}, {"member": "cell 8, site 79, O 96 (InGa)", "r²SCAN, whole hole": 539.12, "r²SCAN, half a hole": 539.72, "LAK, whole hole": 539.11}]}, {"quantity": "the change from the perfect film in the edge of a hydroxyl's O at charge +1, in eV", "methods_and_checks": ["Plane-wave PAW DFT in VASP 6.6.1, with the potentials In_d, Ga_d_GW, Zn, O and H, at 450 eV, in a periodic amorphous cell of about 72 metal atoms, made self-consistent at the one k-point (¼, ¼, ¼). Each run begins with a rough one in PBEsol, which in a charged cell gives a BRMIX warning, as it starts from neutral atoms. Every run is a single point at a structure that r²SCAN relaxed in our DFT code, in a cell that a learned potential had quenched. A defect's structure is a minimum from a search about one site. It needn't be the lowest there, nor its charge the stable one. The cell has one defect for about 100 O, and a uniform background cancels any charge. Its O are matched to the perfect film's by the least movement, which also names any vacant site, and a distance from the defect is from the nearest of that site and its H. The O K edge is the absorption of X-rays by one O's 1s electron, in the dipole approximation, as the mean of three polarisations. The cell is made self-consistent, without spin, with a whole 1s electron or half of one taken from that O and from the cell, in the meta-GGA r²SCAN or LAK. With that density held, the empty levels are found at four special k-points. A line's energy is its level, plus the cost in total energy of the whole hole in the same functional, plus one constant for each method, which puts crystalline ZnO's highest peak at 537.6 eV, the median of seven published spectra, which span 1.1 eV. Lines are Gaussians, 1 eV wide at half height, and there are no vibrations or excitations of a second electron. Everything is for 528 to 548 eV. The edge is where the cross-section first reaches 0.25 Mb, the mean energy is weighted by it, and a peak is a maximum that stands out by 3% of the highest. An initial-state shift is the depth of r²SCAN's 1s level with no hole, less the mean in the perfect cell. For that, the levels of the half of the atoms that lie furthest from the defect are aligned with the perfect cell's. The O is the hydroxyl's, or at a vacancy the one within 4 Å whose level the vacancy changes most, up or down. It's compared with the O at the same site of the perfect film. A film's spectrum would be the mean over all its O. The initial-state shifts aren't corrected for the charged defect's periodic images or background. In, Ga and Zn count as bonded to O within 2.65, 2.35 and 2.5 Å, and to H within 2.45, 2.2 and 2.25, and H to O within 1.3. At three sites in r²SCAN with a whole hole, a 3×3×3 mesh in place of the four k-points changed the cross-section by 1% on average, and moved the edge and peaks by at most 0.1 eV, though a faint peak can come or go. No larger cell was tried, and no second code has repeated a spectrum. Six measured peaks of crystalline β-Ga₂O₃, In₂O₃ and Mg(OH)₂ were compared with our nearest ones. On the scale that we had fixed beforehand, from the highest peaks of ZnO and MgO, r²SCAN's with a whole hole were 1.0 eV off on average, or 30% of the peaks' spacing, which misses our bar of 15%. That matched different peaks of MgO, so after seeing the spectra we set the scale here on ZnO alone. On it the miss is 0.5 eV (15%) with a whole hole in either functional, which is no fresh test. Half a hole does as well on the oxides, but gives no separate first peak in the hydroxide. The heights weren't checked, and we found no measured spectrum of a film like these or of a defect."], "members": [{"r²SCAN, whole hole": 2.03, "r²SCAN, half a hole": 2.22, "LAK, whole hole": 2.17}, {"member": "cell 1, site 132, O 127 (GaZn)", "note": "Its form lies over another that a wider search found at its site.", "r²SCAN, whole hole": 1.59, "r²SCAN, half a hole": 1.9, "LAK, whole hole": 1.69}, {"member": "cell 1, site 132, from a later search, O 74 (InZn2)", "note": "Its form leaves a lasting rearrangement of the film.", "r²SCAN, whole hole": 1.41, "r²SCAN, half a hole": 1.43, "LAK, whole hole": 1.57}, {"member": "cell 1, site 73, O 160 (InZn)", "r²SCAN, whole hole": 1.53, "r²SCAN, half a hole": 1.71, "LAK, whole hole": 1.62}, {"member": "cell 1, site 81, O 77 (InZn2)", "note": "Its form lies over another that a wider search found at its site.", "r²SCAN, whole hole": 2.09, "r²SCAN, half a hole": 2.13, "LAK, whole hole": 2.3}, {"member": "cell 2, site 103, O 82 (GaZn)", "note": "Its form leaves a lasting rearrangement of the film.", "r²SCAN, half a hole": 1.94, "LAK, whole hole": 1.72}, {"member": "cell 2, site 115, O 90 (In2Zn)", "r²SCAN, whole hole": 1.83, "r²SCAN, half a hole": 1.85, "LAK, whole hole": 1.95}, {"member": "cell 2, site 126, O 138 (In2Zn)", "r²SCAN, whole hole": 2.24, "r²SCAN, half a hole": 2.48, "LAK, whole hole": 2.3}, {"member": "cell 2, site 153, O 123 (In2Zn)", "r²SCAN, whole hole": 1.87, "r²SCAN, half a hole": 2.24, "LAK, whole hole": 1.89}, {"member": "cell 3, site 109, O 111 (InZn2)", "r²SCAN, whole hole": 2.09, "r²SCAN, half a hole": 2.31, "LAK, whole hole": 2.21}, {"member": "cell 3, site 120, O 76 (Zn3)", "r²SCAN, whole hole": 1.86, "r²SCAN, half a hole": 2.08, "LAK, whole hole": 1.96}, {"r²SCAN, whole hole": 1.46, "r²SCAN, half a hole": 1.94, "LAK, whole hole": 1.42}, {"member": "cell 3, site 87, O 142 (InGaZn)", "r²SCAN, whole hole": 2.23, "r²SCAN, half a hole": 2.44, "LAK, whole hole": 2.22}, {"note": "Its form leaves a lasting rearrangement of the film."}, {"member": "cell 4, site 136, O 152 (GaZn2)", "r²SCAN, whole hole": 2.09, "r²SCAN, half a hole": 2.22, "LAK, whole hole": 2.19}, {"member": "cell 4, site 83, O 88 (GaZn)", "r²SCAN, whole hole": 2.08, "r²SCAN, half a hole": 2.54, "LAK, whole hole": 2.01}, {"member": "cell 4, site 85, O 97 (InZn2)", "r²SCAN, whole hole": 1.71, "r²SCAN, half a hole": 2.27, "LAK, whole hole": 1.45}, {"member": "cell 5, site 118, O 118 (InGa)", "r²SCAN, whole hole": 2.3, "r²SCAN, half a hole": 2.52, "LAK, whole hole": 2.48}, {"member": "cell 5, site 159, O 147 (InZn2)", "r²SCAN, whole hole": 2.42, "r²SCAN, half a hole": 2.28, "LAK, whole hole": 2.53}, {"member": "cell 5, site 79, O 131 (InZn2)", "r²SCAN, whole hole": 2.14, "r²SCAN, half a hole": 2.29, "LAK, whole hole": 2.24}, {"member": "cell 5, site 81, O 160 (InZn2)", "r²SCAN, whole hole": 1.79, "r²SCAN, half a hole": 2.48, "LAK, whole hole": 1.56}, {"member": "cell 6, site 116, O 106 (In2Zn)", "note": "Its form lies over another that a wider search found at its site.", "r²SCAN, whole hole": 1.7, "r²SCAN, half a hole": 1.78, "LAK, whole hole": 1.84}, {"member": "cell 6, site 116, from a later search, O 106 (In2Zn)", "note": "Its form leaves a lasting rearrangement of the film.", "r²SCAN, whole hole": 1.62, "r²SCAN, half a hole": 1.68, "LAK, whole hole": 1.74}, {"member": "cell 6, site 120, O 76 (InZn2)", "r²SCAN, whole hole": 1.79, "r²SCAN, half a hole": 1.99, "LAK, whole hole": 1.92}, {"member": "cell 6, site 122, O 103 (Zn3)", "note": "Its form leaves a lasting rearrangement of the film.", "r²SCAN, whole hole": 1.15, "r²SCAN, half a hole": 1.92, "LAK, whole hole": 0.94}, {"member": "cell 6, site 156, O 140 (GaZn)", "r²SCAN, whole hole": 2.23, "r²SCAN, half a hole": 2.36, "LAK, whole hole": 2.32}, {"member": "cell 7, site 108, O 144 (In2)", "r²SCAN, whole hole": 1.89, "r²SCAN, half a hole": 2.23, "LAK, whole hole": 1.94}, {"member": "cell 7, site 125, O 120 (InGaZn)", "r²SCAN, whole hole": 1.9, "r²SCAN, half a hole": 1.92, "LAK, whole hole": 2.01}, {"member": "cell 7, site 139, O 98 (InGaZn)", "r²SCAN, whole hole": 2.23, "r²SCAN, half a hole": 2.31, "LAK, whole hole": 2.27}, {"member": "cell 7, site 89, O 109 (Zn3)", "r²SCAN, whole hole": 1.61, "r²SCAN, half a hole": 1.86, "LAK, whole hole": 1.68}, {"member": "cell 8, site 121, O 77 (InGa)", "note": "Its form leaves a lasting rearrangement of the film.", "r²SCAN, half a hole": 1.54, "LAK, whole hole": 1.61}, {"member": "cell 8, site 130, O 99 (In2Zn)", "r²SCAN, whole hole": 2.1, "r²SCAN, half a hole": 2.61, "LAK, whole hole": 2.03}, {"member": "cell 8, site 133, O 82 (InZn2)", "note": "Its form leaves a lasting rearrangement of the film.", "r²SCAN, whole hole": 2.2, "r²SCAN, half a hole": 2.34, "LAK, whole hole": 2.33}, {"member": "cell 8, site 79, O 96 (InGa)", "r²SCAN, whole hole": 1.88, "r²SCAN, half a hole": 1.86}]}, {"quantity": "the change from the perfect film in the mean energy of a hydroxyl's O at charge +1, in eV", "methods_and_checks": ["Plane-wave PAW DFT in VASP 6.6.1, with the potentials In_d, Ga_d_GW, Zn, O and H, at 450 eV, in a periodic amorphous cell of about 72 metal atoms, made self-consistent at the one k-point (¼, ¼, ¼). Each run begins with a rough one in PBEsol, which in a charged cell gives a BRMIX warning, as it starts from neutral atoms. Every run is a single point at a structure that r²SCAN relaxed in our DFT code, in a cell that a learned potential had quenched. A defect's structure is a minimum from a search about one site. It needn't be the lowest there, nor its charge the stable one. The cell has one defect for about 100 O, and a uniform background cancels any charge. Its O are matched to the perfect film's by the least movement, which also names any vacant site, and a distance from the defect is from the nearest of that site and its H. The O K edge is the absorption of X-rays by one O's 1s electron, in the dipole approximation, as the mean of three polarisations. The cell is made self-consistent, without spin, with a whole 1s electron or half of one taken from that O and from the cell, in the meta-GGA r²SCAN or LAK. With that density held, the empty levels are found at four special k-points. A line's energy is its level, plus the cost in total energy of the whole hole in the same functional, plus one constant for each method, which puts crystalline ZnO's highest peak at 537.6 eV, the median of seven published spectra, which span 1.1 eV. Lines are Gaussians, 1 eV wide at half height, and there are no vibrations or excitations of a second electron. Everything is for 528 to 548 eV. The edge is where the cross-section first reaches 0.25 Mb, the mean energy is weighted by it, and a peak is a maximum that stands out by 3% of the highest. An initial-state shift is the depth of r²SCAN's 1s level with no hole, less the mean in the perfect cell. For that, the levels of the half of the atoms that lie furthest from the defect are aligned with the perfect cell's. The O is the hydroxyl's, or at a vacancy the one within 4 Å whose level the vacancy changes most, up or down. It's compared with the O at the same site of the perfect film. A film's spectrum would be the mean over all its O. The initial-state shifts aren't corrected for the charged defect's periodic images or background. In, Ga and Zn count as bonded to O within 2.65, 2.35 and 2.5 Å, and to H within 2.45, 2.2 and 2.25, and H to O within 1.3. At three sites in r²SCAN with a whole hole, a 3×3×3 mesh in place of the four k-points changed the cross-section by 1% on average, and moved the edge and peaks by at most 0.1 eV, though a faint peak can come or go. No larger cell was tried, and no second code has repeated a spectrum. Six measured peaks of crystalline β-Ga₂O₃, In₂O₃ and Mg(OH)₂ were compared with our nearest ones. On the scale that we had fixed beforehand, from the highest peaks of ZnO and MgO, r²SCAN's with a whole hole were 1.0 eV off on average, or 30% of the peaks' spacing, which misses our bar of 15%. That matched different peaks of MgO, so after seeing the spectra we set the scale here on ZnO alone. On it the miss is 0.5 eV (15%) with a whole hole in either functional, which is no fresh test. Half a hole does as well on the oxides, but gives no separate first peak in the hydroxide. The heights weren't checked, and we found no measured spectrum of a film like these or of a defect."], "members": [{"r²SCAN, whole hole": 1.08, "r²SCAN, half a hole": 1.71, "LAK, whole hole": 1.14}, {"member": "cell 1, site 132, O 127 (GaZn)", "note": "Its form lies over another that a wider search found at its site.", "r²SCAN, whole hole": 0.33, "r²SCAN, half a hole": 0.86, "LAK, whole hole": 0.33}, {"member": "cell 1, site 132, from a later search, O 74 (InZn2)", "note": "Its form leaves a lasting rearrangement of the film.", "r²SCAN, whole hole": 1.07, "r²SCAN, half a hole": 1.48, "LAK, whole hole": 1.13}, {"member": "cell 1, site 73, O 160 (InZn)", "r²SCAN, whole hole": 1.24, "r²SCAN, half a hole": 1.77, "LAK, whole hole": 1.25}, {"member": "cell 1, site 81, O 77 (InZn2)", "note": "Its form lies over another that a wider search found at its site.", "r²SCAN, whole hole": 0.75, "r²SCAN, half a hole": 1.19, "LAK, whole hole": 0.81}, {"member": "cell 2, site 103, O 82 (GaZn)", "note": "Its form leaves a lasting rearrangement of the film.", "r²SCAN, whole hole": 1.18, "r²SCAN, half a hole": 1.6, "LAK, whole hole": 1.22}, {"member": "cell 2, site 115, O 90 (In2Zn)", "r²SCAN, whole hole": 0.8, "r²SCAN, half a hole": 1.23, "LAK, whole hole": 0.86}, {"member": "cell 2, site 126, O 138 (In2Zn)", "r²SCAN, whole hole": 0.83, "r²SCAN, half a hole": 1.41, "LAK, whole hole": 0.81}, {"member": "cell 2, site 153, O 123 (In2Zn)", "r²SCAN, whole hole": 0.92, "r²SCAN, half a hole": 1.41, "LAK, whole hole": 0.93}, {"member": "cell 3, site 109, O 111 (InZn2)", "r²SCAN, whole hole": 0.99, "r²SCAN, half a hole": 1.51, "LAK, whole hole": 1.06}, {"member": "cell 3, site 120, O 76 (Zn3)", "r²SCAN, whole hole": 0.96, "r²SCAN, half a hole": 1.44, "LAK, whole hole": 0.97}, {"r²SCAN, whole hole": 0.44, "r²SCAN, half a hole": 0.86, "LAK, whole hole": 0.44}, {"member": "cell 3, site 87, O 142 (InGaZn)", "r²SCAN, whole hole": 0.84, "r²SCAN, half a hole": 1.33, "LAK, whole hole": 0.87}, {"note": "Its form leaves a lasting rearrangement of the film."}, {"member": "cell 4, site 136, O 152 (GaZn2)", "r²SCAN, half a hole": 1.36, "LAK, whole hole": 1.06}, {"member": "cell 4, site 83, O 88 (GaZn)", "r²SCAN, whole hole": 0.93, "r²SCAN, half a hole": 1.46, "LAK, whole hole": 0.92}, {"member": "cell 4, site 85, O 97 (InZn2)", "r²SCAN, whole hole": 0.84, "r²SCAN, half a hole": 1.43, "LAK, whole hole": 0.83}, {"member": "cell 5, site 118, O 118 (InGa)", "r²SCAN, whole hole": 0.77, "r²SCAN, half a hole": 1.29, "LAK, whole hole": 0.8}, {"member": "cell 5, site 159, O 147 (InZn2)", "r²SCAN, whole hole": 0.88, "r²SCAN, half a hole": 1.41, "LAK, whole hole": 0.93}, {"member": "cell 5, site 79, O 131 (InZn2)", "r²SCAN, whole hole": 0.54, "LAK, whole hole": 0.58}, {"member": "cell 5, site 81, O 160 (InZn2)", "r²SCAN, whole hole": 0.9, "r²SCAN, half a hole": 1.5, "LAK, whole hole": 0.89}, {"member": "cell 6, site 116, O 106 (In2Zn)", "note": "Its form lies over another that a wider search found at its site.", "r²SCAN, whole hole": 0.82, "r²SCAN, half a hole": 1.22, "LAK, whole hole": 0.87}, {"member": "cell 6, site 116, from a later search, O 106 (In2Zn)", "note": "Its form leaves a lasting rearrangement of the film.", "r²SCAN, whole hole": 0.89, "r²SCAN, half a hole": 1.29, "LAK, whole hole": 0.94}, {"member": "cell 6, site 120, O 76 (InZn2)", "r²SCAN, whole hole": 0.73, "r²SCAN, half a hole": 1.16, "LAK, whole hole": 0.79}, {"member": "cell 6, site 122, O 103 (Zn3)", "note": "Its form leaves a lasting rearrangement of the film.", "r²SCAN, whole hole": 1.07, "r²SCAN, half a hole": 1.66, "LAK, whole hole": 1.03}, {"member": "cell 6, site 156, O 140 (GaZn)", "r²SCAN, whole hole": 0.82, "r²SCAN, half a hole": 1.26, "LAK, whole hole": 0.81}, {"member": "cell 7, site 108, O 144 (In2)", "r²SCAN, whole hole": 0.88, "r²SCAN, half a hole": 1.37, "LAK, whole hole": 0.86}, {"member": "cell 7, site 125, O 120 (InGaZn)", "r²SCAN, whole hole": 1.32, "r²SCAN, half a hole": 1.74, "LAK, whole hole": 1.35}, {"member": "cell 7, site 139, O 98 (InGaZn)", "r²SCAN, whole hole": 0.93, "r²SCAN, half a hole": 1.35, "LAK, whole hole": 0.98}, {"member": "cell 7, site 89, O 109 (Zn3)", "r²SCAN, whole hole": 0.7, "r²SCAN, half a hole": 1.26, "LAK, whole hole": 0.78}, {"member": "cell 8, site 121, O 77 (InGa)", "note": "Its form leaves a lasting rearrangement of the film.", "r²SCAN, whole hole": 1.2, "r²SCAN, half a hole": 1.62, "LAK, whole hole": 1.25}, {"member": "cell 8, site 130, O 99 (In2Zn)", "r²SCAN, whole hole": 0.68, "r²SCAN, half a hole": 1.29, "LAK, whole hole": 0.66}, {"member": "cell 8, site 133, O 82 (InZn2)", "note": "Its form leaves a lasting rearrangement of the film.", "r²SCAN, half a hole": 1.51, "LAK, whole hole": 1.08}, {"member": "cell 8, site 79, O 96 (InGa)", "r²SCAN, whole hole": 0.54, "r²SCAN, half a hole": 1.03, "LAK, whole hole": 0.56}]}]}